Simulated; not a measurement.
{"series": "A free film of a compound in the phase monoclinic (P2₁/c) with (101) faces, 7 layers of cations thick, at its crystal's own lattice, bare", "what_changes": "the compound", "about": "These values are gathered from the members' own records, and the series may have further members that aren't given here. A pair of members is compared in the methods that have both. The methods disagree on it if two put it in opposite orders, each by more than any stated margin, and it's otherwise too close to tell if one is within that margin. Signs are counted likewise. A percentage is null where the mean size is within the margin. Agreement between methods doesn't show that they're right.", "quantities": [{"quantity": "the mean surface energy of its two faces, in J/m²", "methods_and_checks": ["Single points, in VASP unless another code is named, on r²SCAN+rVV10 structures that the learned potential PET-MAD searched, at 0 K with static nuclei. One-shot HSE06 is HSE06's energy and levels on r²SCAN+rVV10's orbitals, without self-consistency. r²SCAN+rVV10's bare surface energies, as means over Wulff shapes, against 17 measured on oxides, nearly all by calorimetry on powders: 28% off on average (our mark is 25%), and 7 are too large in size; the changes between them are 79% off (mark 50%), and 37 of 49 go the right way. This missed our marks. The measurements disagree too: monoclinic ZrO2 has 3.45 J/m² by its heat of solution (Radha et al., 2009), and 1.93 by that of adsorbing water (Drazin and Castro, 2015). r²SCAN+rVV10's shifts of the outer atoms, against 18 from diffraction on TiO2, Al2O3, MgO and ZnO: 64% off on average (our mark is 40%), and 12 are too large in size; 16 of 18 have the right sign. This missed our marks. A search with twice the effort, from another seed, found a lower form, by over 0.02 J/m², in 0 of 40 bare films that keep their phase. The largest gain was 0.00 J/m², or 0% of their mean surface energy. The records give the forms so found, but a film with no such start may have missed as much."], "members": [{"member": "HfO2", "r²SCAN+rVV10": 2.119, "r²SCAN": 1.866, "PBEsol": 1.76, "LDA": 2.01, "one-shot HSE06": 1.704, "HSE06": 1.698}, {"member": "ZrO2", "r²SCAN+rVV10": 1.926, "r²SCAN": 1.694, "PBEsol": 1.609, "LDA": 1.86, "one-shot HSE06": 1.572, "HSE06": 1.573}, {"member": "Hf0.5Zr0.5O2", "r²SCAN+rVV10": 2.02, "r²SCAN": 1.777, "PBEsol": 1.684, "LDA": 1.935, "one-shot HSE06": 1.636, "HSE06": 1.633}], "agreement": {"margin": 0.02, "all methods": {"on_each_member's_sign": {"agree": 3, "disagree": 0}, "on_each_pair's_order": {"agree": 3, "disagree": 0}}, "r²SCAN against r²SCAN+rVV10": {"on_each_member's_sign": {"agree": 3, "disagree": 0}, "on_each_pair's_order": {"agree": 3, "disagree": 0}, "mean_difference": -0.243, "mean_absolute_difference_as_percent_of_the_mean_size": 12.0, "mean_absolute_difference_in_changes_between_members_as_percent_of_their_mean_size": 10.9}, "PBEsol against r²SCAN+rVV10": {"on_each_member's_sign": {"agree": 3, "disagree": 0}, "on_each_pair's_order": {"agree": 3, "disagree": 0}, "mean_difference": -0.337, "mean_absolute_difference_as_percent_of_the_mean_size": 16.7, "mean_absolute_difference_in_changes_between_members_as_percent_of_their_mean_size": 21.8}, "LDA against r²SCAN+rVV10": {"on_each_member's_sign": {"agree": 3, "disagree": 0}, "on_each_pair's_order": {"agree": 3, "disagree": 0}, "mean_difference": -0.0867, "mean_absolute_difference_as_percent_of_the_mean_size": 4.3, "mean_absolute_difference_in_changes_between_members_as_percent_of_their_mean_size": 22.3}, "one-shot HSE06 against r²SCAN+rVV10": {"on_each_member's_sign": {"agree": 3, "disagree": 0}, "on_each_pair's_order": {"agree": 3, "disagree": 0}, "mean_difference": -0.384, "mean_absolute_difference_as_percent_of_the_mean_size": 19.0, "mean_absolute_difference_in_changes_between_members_as_percent_of_their_mean_size": 31.6}, "HSE06 against r²SCAN+rVV10": {"on_each_member's_sign": {"agree": 3, "disagree": 0}, "on_each_pair's_order": {"agree": 3, "disagree": 0}, "mean_difference": -0.387, "mean_absolute_difference_as_percent_of_the_mean_size": 19.1, "mean_absolute_difference_in_changes_between_members_as_percent_of_their_mean_size": 35.2}}}, {"quantity": "the film's energy over the compound's usual crystal, in meV per cation", "methods_and_checks": ["Single points, in VASP unless another code is named, on r²SCAN+rVV10 structures that the learned potential PET-MAD searched, at 0 K with static nuclei. One-shot HSE06 is HSE06's energy and levels on r²SCAN+rVV10's orbitals, without self-consistency. r²SCAN+rVV10's bare surface energies, as means over Wulff shapes, against 17 measured on oxides, nearly all by calorimetry on powders: 28% off on average (our mark is 25%), and 7 are too large in size; the changes between them are 79% off (mark 50%), and 37 of 49 go the right way. This missed our marks. The measurements disagree too: monoclinic ZrO2 has 3.45 J/m² by its heat of solution (Radha et al., 2009), and 1.93 by that of adsorbing water (Drazin and Castro, 2015). r²SCAN+rVV10's shifts of the outer atoms, against 18 from diffraction on TiO2, Al2O3, MgO and ZnO: 64% off on average (our mark is 40%), and 12 are too large in size; 16 of 18 have the right sign. This missed our marks. A search with twice the effort, from another seed, found a lower form, by over 0.02 J/m², in 0 of 40 bare films that keep their phase. The largest gain was 0.00 J/m², or 0% of their mean surface energy. The records give the forms so found, but a film with no such start may have missed as much."], "members": [{"member": "HfO2", "r²SCAN+rVV10": 771.6, "r²SCAN": 679.4, "PBEsol": 640.8, "LDA": 731.9, "one-shot HSE06": 620.4, "HSE06": 618.1}, {"member": "ZrO2", "r²SCAN+rVV10": 713.0, "r²SCAN": 627.0, "PBEsol": 595.8, "LDA": 688.6, "one-shot HSE06": 582.1, "HSE06": 582.3}, {"member": "Hf0.5Zr0.5O2", "r²SCAN+rVV10": 741.4, "r²SCAN": 652.2, "PBEsol": 617.8, "LDA": 710.0, "one-shot HSE06": 600.4, "HSE06": 599.4}], "agreement": {"margin": 3.0, "all methods": {"on_each_member's_sign": {"agree": 3, "disagree": 0}, "on_each_pair's_order": {"agree": 3, "disagree": 0}}, "r²SCAN against r²SCAN+rVV10": {"on_each_member's_sign": {"agree": 3, "disagree": 0}, "on_each_pair's_order": {"agree": 3, "disagree": 0}, "mean_difference": -89.1, "mean_absolute_difference_as_percent_of_the_mean_size": 12.0, "mean_absolute_difference_in_changes_between_members_as_percent_of_their_mean_size": 10.6}, "PBEsol against r²SCAN+rVV10": {"on_each_member's_sign": {"agree": 3, "disagree": 0}, "on_each_pair's_order": {"agree": 3, "disagree": 0}, "mean_difference": -124.0, "mean_absolute_difference_as_percent_of_the_mean_size": 16.7, "mean_absolute_difference_in_changes_between_members_as_percent_of_their_mean_size": 23.2}, "LDA against r²SCAN+rVV10": {"on_each_member's_sign": {"agree": 3, "disagree": 0}, "on_each_pair's_order": {"agree": 3, "disagree": 0}, "mean_difference": -31.8, "mean_absolute_difference_as_percent_of_the_mean_size": 4.3, "mean_absolute_difference_in_changes_between_members_as_percent_of_their_mean_size": 26.1}, "one-shot HSE06 against r²SCAN+rVV10": {"on_each_member's_sign": {"agree": 3, "disagree": 0}, "on_each_pair's_order": {"agree": 3, "disagree": 0}, "mean_difference": -141.0, "mean_absolute_difference_as_percent_of_the_mean_size": 19.0, "mean_absolute_difference_in_changes_between_members_as_percent_of_their_mean_size": 34.6}, "HSE06 against r²SCAN+rVV10": {"on_each_member's_sign": {"agree": 3, "disagree": 0}, "on_each_pair's_order": {"agree": 3, "disagree": 0}, "mean_difference": -142.0, "mean_absolute_difference_as_percent_of_the_mean_size": 19.1, "mean_absolute_difference_in_changes_between_members_as_percent_of_their_mean_size": 38.9}}}, {"quantity": "the film's gap, in eV", "methods_and_checks": ["Single points, in VASP unless another code is named, on r²SCAN+rVV10 structures that the learned potential PET-MAD searched, at 0 K with static nuclei. One-shot HSE06 is HSE06's energy and levels on r²SCAN+rVV10's orbitals, without self-consistency. The crystals' ionisation energies in HSE06, one-shot or self-consistent, against 9 from photoemission on oxides and GaN: 7% off on average (our mark is 10%), and 3 are too large in size; the changes between them are 71% off (mark 50%), and 24 of 27 go the right way. This missed our marks. A search with twice the effort, from another seed, found a lower form, by over 0.02 J/m², in 0 of 40 bare films that keep their phase. The largest gain was 0.00 J/m², or 0% of their mean surface energy. The records give the forms so found, but a film with no such start may have missed as much. One-shot gaps are wider than self-consistent ones by 10% in TiO2, 32% in CeO2, and within 5% of them in our other compounds that had both."], "members": [{"member": "HfO2", "r²SCAN+rVV10": 4.73, "one-shot HSE06": 5.7, "HSE06": 5.58}, {"member": "ZrO2", "r²SCAN+rVV10": 4.44, "one-shot HSE06": 5.65, "HSE06": 5.54}, {"member": "Hf0.5Zr0.5O2", "r²SCAN+rVV10": 4.49, "one-shot HSE06": 5.71, "HSE06": 5.56}], "agreement": {"margin": 0.05, "all methods": {"on_each_member's_sign": {"agree": 3, "disagree": 0}, "on_each_pair's_order": {"agree": 0, "disagree": 0, "too_close_to_tell": 3}}, "one-shot HSE06 against r²SCAN+rVV10": {"on_each_member's_sign": {"agree": 3, "disagree": 0}, "on_each_pair's_order": {"agree": 0, "disagree": 0, "too_close_to_tell": 3}, "mean_difference": 1.13, "mean_absolute_difference_as_percent_of_the_mean_size": 24.9, "mean_absolute_difference_in_changes_between_members_as_percent_of_their_mean_size": 86.2}, "HSE06 against r²SCAN+rVV10": {"on_each_member's_sign": {"agree": 3, "disagree": 0}, "on_each_pair's_order": {"agree": 0, "disagree": 0, "too_close_to_tell": 3}, "mean_difference": 1.01, "mean_absolute_difference_as_percent_of_the_mean_size": 22.1, "mean_absolute_difference_in_changes_between_members_as_percent_of_their_mean_size": 86.2}}}, {"quantity": "the crystal's ionisation energy through the film's faces, as their mean, in eV", "methods_and_checks": ["Single points, in VASP unless another code is named, on r²SCAN+rVV10 structures that the learned potential PET-MAD searched, at 0 K with static nuclei. One-shot HSE06 is HSE06's energy and levels on r²SCAN+rVV10's orbitals, without self-consistency. The crystals' ionisation energies in HSE06, one-shot or self-consistent, against 9 from photoemission on oxides and GaN: 7% off on average (our mark is 10%), and 3 are too large in size; the changes between them are 71% off (mark 50%), and 24 of 27 go the right way. This missed our marks. A search with twice the effort, from another seed, found a lower form, by over 0.02 J/m², in 0 of 40 bare films that keep their phase. The largest gain was 0.00 J/m², or 0% of their mean surface energy. The records give the forms so found, but a film with no such start may have missed as much. One-shot gaps are wider than self-consistent ones by 10% in TiO2, 32% in CeO2, and within 5% of them in our other compounds that had both."], "members": [{"member": "HfO2", "r²SCAN+rVV10": 6.35, "one-shot HSE06": 7.09, "HSE06": 7.01}, {"member": "ZrO2", "r²SCAN+rVV10": 6.23, "one-shot HSE06": 6.96, "HSE06": 6.89}, {"member": "Hf0.5Zr0.5O2", "r²SCAN+rVV10": 6.29, "one-shot HSE06": 7.02, "HSE06": 6.94}], "agreement": {"margin": 0.05, "all methods": {"on_each_member's_sign": {"agree": 3, "disagree": 0}, "on_each_pair's_order": {"agree": 2, "disagree": 0, "too_close_to_tell": 1}}, "one-shot HSE06 against r²SCAN+rVV10": {"on_each_member's_sign": {"agree": 3, "disagree": 0}, "on_each_pair's_order": {"agree": 3, "disagree": 0}, "mean_difference": 0.733, "mean_absolute_difference_as_percent_of_the_mean_size": 11.7, "mean_absolute_difference_in_changes_between_members_as_percent_of_their_mean_size": 8.3}, "HSE06 against r²SCAN+rVV10": {"on_each_member's_sign": {"agree": 3, "disagree": 0}, "on_each_pair's_order": {"agree": 2, "disagree": 0, "too_close_to_tell": 1}, "mean_difference": 0.657, "mean_absolute_difference_as_percent_of_the_mean_size": 10.4, "mean_absolute_difference_in_changes_between_members_as_percent_of_their_mean_size": 8.3}}}, {"quantity": "the mean surface stress, in N/m", "methods_and_checks": ["Single points, in VASP unless another code is named, on r²SCAN+rVV10 structures that the learned potential PET-MAD searched, at 0 K with static nuclei. One-shot HSE06 is HSE06's energy and levels on r²SCAN+rVV10's orbitals, without self-consistency. It hasn't been checked against measurements. A search with twice the effort, from another seed, found a lower form, by over 0.02 J/m², in 0 of 40 bare films that keep their phase. The largest gain was 0.00 J/m², or 0% of their mean surface energy. The records give the forms so found, but a film with no such start may have missed as much."], "members": [{"member": "HfO2", "r²SCAN+rVV10": 0.73}, {"member": "ZrO2", "r²SCAN+rVV10": 0.85}, {"member": "Hf0.5Zr0.5O2", "r²SCAN+rVV10": 0.8}]}]}